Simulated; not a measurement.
{"formula": "Ca(PF6)F", "space_group": "P-1", "property": "band gap", "method": {"name": "HSE06, without phonons or spin–orbit coupling, but for the values that name the coupling", "program": "dft"}, "notes": ["Coordinates of k are in the reciprocal axes of the conventional cell."], "structure": {"cell": {"a": 4.449, "b": 7.227, "c": 6.987, "alpha": 75.19, "beta": 85.89, "gamma": 77.79}, "sites": [["Ca", "2i", 0.2188, 0.161, 0.3294], ["P", "2i", 0.3238, 0.3138, 0.8095], ["F", "2i", 0.0755, 0.1964, 0.9332], ["F", "2i", 0.0863, 0.5197, 0.8053], ["F", "2i", 0.1819, 0.3076, 0.6035], ["F", "2i", 0.267, 0.9003, 0.5957], ["F", "2i", 0.4296, 0.5692, 0.3066], ["F", "2i", 0.4404, 0.8918, 0.1903], ["F", "2i", 0.458, 0.3138, 0.0201]], "relaxed_in": "r²SCAN", "starting_structure": "a guess, made by putting other elements into another crystal's structure, and relaxing or resizing it with learned potentials"}, "values": {"band_gap_eV": 9.77, "gap_type": "direct", "valence_top_at": "Γ", "conduction_bottom_at": "Γ", "least_direct_gap_eV": 9.77, "band_gap_with_spin_orbit_eV": 9.77}, "ground_state": {"method": "r²SCAN", "program": "dft", "energy_above_hull_meV_per_atom": 0, "band_gap_eV": 8.35, "magnetic_order": "none"}, "notes_on_the_results": {"notes": ["The valence bands are as high at the zone-boundary point k = (0, 0, 0.5), to within 0.01 eV.", "Spin–orbit coupling doesn't change the gap in r²SCAN on this structure, and so is taken not to change HSE06's."], "on_the_method": {"known_error": "In our tests on 19 halides to which it gave over 6 eV, HSE06 was 2 eV narrower than the measured gap on average."}}, "run_times": {"this_property": ["HSE06 single point with band energies (18 atoms, 32 k-points, bands at 4 k-points): 17 s on 16 vCPUs (AMD EPYC).", "r²SCAN+SOC single point with band energies (18 atoms, 45 k-points, with a search for the band edges over many further k-points): 11 s on 16 vCPUs (AMD EPYC).", "Together these used 7.5 vCPU-minutes.", "Of these, the runs added for a study of the band edges with spin–orbit coupling (methods run: r²SCAN+SOC) used 2.9 vCPU-minutes.", "A calculation may also rest on runs that weren't added for it."]}}